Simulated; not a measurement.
{"material": "amorphous Nb₀.₉Ga₀.₁O₂.₄ on InGaAs₂", "family": "amorphous insulators on silicon, germanium and other cubic channels", "design": {"channel": "InGaAs2", "host": "Nb", "guest": "Ga", "share": 0.1, "nitrogen": 0}, "what": "one periodic stack of amorphous Nb₀.₉Ga₀.₁O₂.₄ and InGaAs₂(001), with two interfaces", "formula": "Ga28In24Nb36As40O108", "method": "A stack is periodic, with two abrupt interfaces on InGaAs₂(001), and has no native oxide, interlayer, hydrogen or fixed charge. Both of the channel's faces end in Ga and In. The insulator has just enough extra anions to take the electrons of the faces' cut bonds. The channel is an unstrained, ordered cell of eight atoms, and not a random alloy. The insulator was melted and quenched between the faces by the learned potential PET-MAD, with every mass set to 25 u, under restraints that keep the channel whole, its back bonds free of anions, the anions apart and the film unpolarised. Then r²SCAN relaxed it for up to about eight steps at one k-point, with the channel's inner planes held, and lined up the two sides by the potentials at their atoms. The insulator's edges are medians over 6 cells of the glass alone, which PET-MAD quenched and r²SCAN relaxed. They are from PBE0 with 1/ε∞ of exact exchange, in one snapshot of PET-MAD's zero-point and 300 K vibrations. The channel's edges are HSE06's at r²SCAN's lattice, with the valence edge raised as spin–orbit coupling raises r²SCAN's. The code is our DFT code, but for the channel's lattice and spin–orbit shift and the glass's ε∞, which are VASP's.", "check_against_measurements": {"summary": "This method failed its check, against internal photoemission from one group on 12 channels and photoemission from seven groups on silicon. Between channels, a change in the insulator's conduction edge over the channel's valence edge was 0.68 eV off (root mean square), where 0.5 was allowed and predicting no change gives 0.70. A change of insulator was 0.69 eV off for electrons, against 0.64, and 0.87 for holes, against 0.92. Without silica, both were about twice as far off as predicting no change. Against internal photoemission, the conduction edges of insulators other than silica lay 0.5 eV too low on silicon, on average, and 0.5 eV too high on germanium. Barriers for holes were 0.7 eV too high on average, and Al₂O₃'s and HfO₂'s on silicon 0.9 to 2.3 eV too high. Nine of the alloy channels weren't compared, SiGe among them. The channel's gap, which the barrier for electrons subtracts, is unchecked, as are the density, the permittivity and the bonds.", "properties": {}}, "caveats": ["The potential feels no long-range field, and it sets where the ions near the interface end up, and so the interface's dipole. Melting eight pairs again in r²SCAN moved their mean barriers by up to 0.7 eV, and the standard errors leave that out.", "A stack has a gap if r²SCAN gives it over 0.3 eV at its one k-point. The others are averaged in, and the mean is unsound if they are the majority.", "By our own rule, a cell is partly crystallised if its cations' strongest Bragg peak is over half a perfect crystal's. Glassy ones have 0.15 to 0.4 of it, and some lie between.", "The hybrid's gaps of these glasses can miss those of real films by about 2 eV either way. Silica's is 9.9 eV against a measured 8.9 (Afanas'ev and Stesmans, 2000)."], "this_stack": {"electron_barrier_ev": 1.338, "hole_barrier_ev": 3.549, "r2scan_gap_at_one_k_point_ev": 1.178}, "mean_of_all_stacks": {"electron_barrier_ev": 1.681, "hole_barrier_ev": 3.207, "percent_with_a_gap": 100.0}, "partly_crystallised": false, "strongest_bragg_peak_of_the_cations": 0.222, "mean_atom_of_the_channel_faces": {"bonds_to_insulator_anions": 2.312, "bonds_to_insulator_cations": 0.188, "bonds_along_the_face": 0.0, "share_with_under_four_bonds": 0.0}, "largest_force_left_ev_angstrom": 0.135, "quench_ps": 13.8, "structure_from_learned_potential": {"lattice_angstrom": [[11.782, 0.0, 0.0], [0.0, 11.782, 0.0], [0.0, 0.0, 37.563]], "sites_fractional": [["Ga", 0.9883, 0.0065, 0.3826], ["In", 0.285, 0.262, 0.4007], ["Ga", 0.033, 0.52, 0.38], ["In", 0.2545, 0.7676, 0.3897], ["Ga", 0.4902, 0.979, 0.3935], ["In", 0.7456, 0.2628, 0.4022], ["Ga", 0.4924, 0.4849, 0.3911], ["In", 0.7856, 0.7754, 0.3941], ["As", 0.1333, 0.3621, 0.3545], ["As", 0.3848, 0.1216, 0.356], ["As", 0.1159, 0.8821, 0.3495], ["As", 0.3904, 0.6292, 0.3549], ["As", 0.6154, 0.3663, 0.3543], ["As", 0.8726, 0.1459, 0.3529], ["As", 0.6203, 0.8695, 0.3538], ["As", 0.8845, 0.6296, 0.3503], ["Ga", 0.0025, 0.2529, 0.3138], ["In", 0.2546, 0.0074, 0.3129], ["Ga", 0.0004, 0.7517, 0.3119], ["In", 0.255, 0.5022, 0.3145], ["Ga", 0.4981, 0.2454, 0.3146], ["In", 0.7472, 0.0028, 0.3147], ["Ga", 0.5061, 0.7505, 0.3142], ["In", 0.7467, 0.4967, 0.3143], ["As", 0.1151, 0.125, 0.2744], ["As", 0.385, 0.375, 0.2744], ["As", 0.1151, 0.625, 0.2744], ["As", 0.385, 0.875, 0.2744], ["As", 0.6151, 0.125, 0.2744], ["As", 0.885, 0.375, 0.2744], ["As", 0.6151, 0.625, 0.2744], ["As", 0.885, 0.875, 0.2744], ["Ga", 0.0, 0.0, 0.2352], ["In", 0.25, 0.25, 0.2352], ["Ga", 0.0, 0.5, 0.2352], ["In", 0.25, 0.75, 0.2352], ["Ga", 0.5, 0.0, 0.2352], ["In", 0.75, 0.25, 0.2352], ["Ga", 0.5, 0.5, 0.2352], ["In", 0.75, 0.75, 0.2352], ["As", 0.1151, 0.375, 0.196], ["As", 0.385, 0.125, 0.196], ["As", 0.1151, 0.875, 0.196], ["As", 0.385, 0.625, 0.196], ["As", 0.6151, 0.375, 0.196], ["As", 0.885, 0.125, 0.196], ["As", 0.6151, 0.875, 0.196], ["As", 0.885, 0.625, 0.196], ["Ga", 0.0, 0.25, 0.1568], ["In", 0.25, 0.0, 0.1568], ["Ga", 0.0, 0.75, 0.1568], ["In", 0.25, 0.5, 0.1568], ["Ga", 0.5, 0.25, 0.1568], ["In", 0.75, 0.0, 0.1568], ["Ga", 0.5, 0.75, 0.1568], ["In", 0.75, 0.5, 0.1568], ["As", 0.1151, 0.125, 0.1176], ["As", 0.385, 0.375, 0.1176], ["As", 0.1151, 0.625, 0.1176], ["As", 0.385, 0.875, 0.1176], ["As", 0.6151, 0.125, 0.1176], ["As", 0.885, 0.375, 0.1176], ["As", 0.6151, 0.625, 0.1176], ["As", 0.885, 0.875, 0.1176], ["Ga", 0.0048, 0.9993, 0.0783], ["In", 0.2399, 0.2597, 0.0785], ["Ga", 0.9951, 0.5091, 0.077], ["In", 0.2399, 0.7547, 0.0764], ["Ga", 0.5011, 0.0021, 0.081], ["In", 0.7466, 0.2573, 0.077], ["Ga", 0.4937, 0.5066, 0.0789], ["In", 0.7473, 0.756, 0.0786], ["As", 0.1076, 0.3851, 0.0383], ["As", 0.3859, 0.1271, 0.0455], ["As", 0.0977, 0.87, 0.0362], ["As", 0.3765, 0.6268, 0.0365], ["As", 0.62, 0.4025, 0.04], ["As", 0.8892, 0.1294, 0.0401], ["As", 0.6139, 0.8862, 0.0398], ["As", 0.8776, 0.642, 0.0359], ["Ga", 0.0097, 0.2394, 0.9974], ["In", 0.2613, 0.9842, 0.0098], ["Ga", 0.9352, 0.7422, 0.9772], ["In", 0.2774, 0.461, 0.998], ["Ga", 0.5, 0.2641, 0.0121], ["In", 0.7741, 0.9849, 0.001], ["Ga", 0.4902, 0.769, 0.0013], ["In", 0.6989, 0.5787, 0.9966], ["O", 0.4486, 0.0287, 0.7372], ["O", 0.9213, 0.9374, 0.558], ["Nb", 0.4267, 0.7192, 0.595], ["O", 0.9888, 0.2471, 0.8262], ["Nb", 0.5186, 0.9168, 0.5212], ["O", 0.5578, 0.9755, 0.9358], ["O", 0.2579, 0.2127, 0.4531], ["O", 0.1662, 0.2219, 0.9846], ["O", 0.9663, 0.1176, 0.7577], ["O", 0.1992, 0.7601, 0.4495], ["O", 0.2031, 0.0658, 0.7716], ["O", 0.5578, 0.5204, 0.4358], ["Nb", 0.8546, 0.5113, 0.4558], ["O", 0.3354, 0.9947, 0.5918], ["O", 0.7172, 0.2002, 0.5276], ["O", 0.3419, 0.1852, 0.7018], ["O", 0.4724, 0.0827, 0.6479], ["O", 0.1919, 0.8328, 0.8587], ["Nb", 0.0613, 0.6576, 0.4477], ["O", 0.7812, 0.5839, 0.6295], ["Nb", 0.4938, 0.981, 0.6074], ["O", 0.2673, 0.0507, 0.9569], ["O", 0.3754, 0.8887, 0.4168], ["O", 0.4331, 0.723, 0.8641], ["O", 0.3845, 0.3188, 0.9836], ["O", 0.1993, 0.2154, 0.9079], ["Nb", 0.81, 0.5975, 0.579], ["Nb", 0.5002, 0.1128, 0.6971], ["O", 0.148, 0.0194, 0.5434], ["O", 0.9143, 0.3348, 0.9719], ["Nb", 0.2355, 0.3695, 0.593], ["Nb", 0.0361, 0.4294, 0.5225], ["O", 0.3741, 0.9061, 0.8104], ["O", 0.6296, 0.5389, 0.8771], ["O", 0.95, 0.2931, 0.5395], ["O", 0.4123, 0.153, 0.8032], ["O", 0.5676, 0.0529, 0.4956], ["Ga", 0.3431, 0.8176, 0.4605], ["O", 0.8296, 0.4179, 0.9007], ["Nb", 0.5116, 0.5082, 0.5537], ["O", 0.2849, 0.8392, 0.9208], ["O", 0.6524, 0.7362, 0.4288], ["O", 0.435, 0.6943, 0.4619], ["Nb", 0.4576, 0.5569, 0.8757], ["Nb", 0.2755, 0.2292, 0.9499], ["O", 0.7426, 0.5959, 0.4789], ["O", 0.7679, 0.0696, 0.9415], ["Nb", 0.59, 0.6627, 0.4658], ["O", 0.9962, 0.6818, 0.608], ["O", 0.1387, 0.2973, 0.7674], ["Nb", 0.6076, 0.1327, 0.9379], ["Ga", 0.476, 0.4147, 0.4639], ["O", 0.6523, 0.9585, 0.6269], ["O", 0.3994, 0.8838, 0.9806], ["O", 0.31, 0.5627, 0.9002], ["O", 0.1411, 0.4858, 0.6047], ["Nb", 0.6981, 0.357, 0.6899], ["Nb", 0.359, 0.0405, 0.7804], ["O", 0.019, 0.9132, 0.9082], ["O", 0.0986, 0.3538, 0.4832], ["O", 0.4293, 0.6478, 0.5481], ["Nb", 0.1879, 0.0467, 0.591], ["O", 0.5778, 0.2513, 0.704], ["O", 0.3688, 0.4359, 0.5782], ["O", 0.0777, 0.753, 0.9565], ["O", 0.8772, 0.8871, 0.9668], ["O", 0.451, 0.8409, 0.6299], ["O", 0.5999, 0.4997, 0.6782], ["Nb", 0.3444, 0.852, 0.8567], ["O", 0.077, 0.9402, 0.6104], ["O", 0.1714, 0.1511, 0.8377], ["Nb", 0.7148, 0.6042, 0.6733], ["O", 0.7991, 0.5085, 0.7003], ["O", 0.3334, 0.4159, 0.4865], ["Nb", 0.646, 0.4189, 0.9093], ["Nb", 0.1322, 0.7956, 0.9115], ["Nb", 0.9265, 0.9797, 0.4577], ["Ga", 0.6649, 0.0731, 0.4571], ["O", 0.5984, 0.8017, 0.5002], ["O", 0.5307, 0.0568, 0.5614], ["O", 0.5443, 0.3376, 0.5537], ["Ga", 0.047, 0.9126, 0.5289], ["O", 0.8734, 0.3925, 0.4886], ["O", 0.771, 0.9621, 0.4648], ["O", 0.3771, 0.8977, 0.5013], ["O", 0.1862, 0.2032, 0.5912], ["O", 0.1083, 0.65, 0.8926], ["O", 0.8615, 0.877, 0.6366], ["O", 0.0395, 0.5041, 0.939], ["Nb", 0.2161, 0.202, 0.6733], ["O", 0.2569, 0.3227, 0.6437], ["O", 0.4909, 0.433, 0.914], ["O", 0.6065, 0.1831, 0.9837], ["O", 0.213, 0.0754, 0.6481], ["O", 0.8504, 0.6199, 0.9576], ["O", 0.7035, 0.4543, 0.9547], ["O", 0.7322, 0.3185, 0.6478], ["Nb", 0.127, 0.645, 0.5797], ["Nb", 0.2518, 0.2908, 0.4955], ["O", 0.172, 0.3489, 0.5438], ["Nb", 0.7349, 0.9237, 0.6668], ["O", 0.0031, 0.5008, 0.4281], ["O", 0.4346, 0.1465, 0.9349], ["O", 0.8181, 0.2708, 0.7157], ["Nb", 0.0768, 0.2288, 0.8674], ["O", 0.3666, 0.2074, 0.5241], ["O", 0.3968, 0.9774, 0.8835], ["Nb", 0.8493, 0.2305, 0.5056], ["O", 0.5832, 0.6836, 0.975], ["O", 0.7045, 0.7696, 0.6823], ["O", 0.2662, 0.6948, 0.5999], ["O", 0.5875, 0.0767, 0.416], ["O", 0.0573, 0.204, 0.6908], ["Nb", 0.1661, 0.4987, 0.9061], ["O", 0.5128, 0.8472, 0.5684], ["O", 0.6408, 0.2503, 0.9055], ["O", 0.235, 0.4064, 0.9445], ["O", 0.8529, 0.0301, 0.6894], ["O", 0.7635, 0.2011, 0.4543], ["O", 0.5403, 0.2812, 0.4818], ["O", 0.0129, 0.8724, 0.4832], ["O", 0.9157, 0.6975, 0.4369], ["O", 0.1171, 0.3913, 0.8733], ["O", 0.6693, 0.5453, 0.5623], ["O", 0.8907, 0.9091, 0.4083], ["O", 0.1282, 0.6344, 0.3997], ["O", 0.9202, 0.5176, 0.5549], ["O", 0.7869, 0.4318, 0.4207], ["Nb", 0.887, 0.4624, 0.9434], ["O", 0.8184, 0.7469, 0.5713], ["O", 0.9694, 0.1397, 0.8949], ["O", 0.4242, 0.4877, 0.8377], ["Nb", 0.9286, 0.0297, 0.931], ["Nb", 0.9219, 0.1532, 0.712], ["O", 0.5325, 0.5128, 0.5046], ["Nb", 0.0921, 0.1792, 0.7889], ["O", 0.5099, 0.6019, 0.6096], ["Nb", 0.9518, 0.8458, 0.5965], ["O", 0.9331, 0.0989, 0.4945], ["O", 0.0857, 0.7828, 0.5554], ["O", 0.6292, 0.0121, 0.6952], ["O", 0.9993, 0.0963, 0.9666], ["Nb", 0.3939, 0.972, 0.9349], ["O", 0.0238, 0.064, 0.4273], ["O", 0.138, 0.5572, 0.5394], ["Nb", 0.531, 0.2099, 0.5258], ["O", 0.4045, 0.3827, 0.4173], ["O", 0.0108, 0.5724, 0.4878]]}, "structure_after_r2scan": {"lattice_angstrom": [[11.782, 0.0, 0.0], [0.0, 11.782, 0.0], [0.0, 0.0, 37.563]], "sites_fractional": [["Ga", 0.9896, 0.0001, 0.3811], ["In", 0.28, 0.2585, 0.3995], ["Ga", 0.0281, 0.5189, 0.3791], ["In", 0.2492, 0.7638, 0.3899], ["Ga", 0.486, 0.9754, 0.3924], ["In", 0.7401, 0.2543, 0.4002], ["Ga", 0.488, 0.4797, 0.3909], ["In", 0.7811, 0.7663, 0.3937], ["As", 0.1305, 0.3612, 0.3544], ["As", 0.3831, 0.1195, 0.3554], ["As", 0.1169, 0.8782, 0.3484], ["As", 0.3883, 0.6274, 0.3556], ["As", 0.611, 0.3625, 0.3537], ["As", 0.8736, 0.1422, 0.3529], ["As", 0.6187, 0.8657, 0.3542], ["As", 0.8811, 0.6265, 0.349], ["Ga", 0.0016, 0.252, 0.3133], ["In", 0.2536, 0.0058, 0.3124], ["Ga", 0.9986, 0.7495, 0.3115], ["In", 0.2541, 0.5012, 0.3146], ["Ga", 0.4956, 0.243, 0.3139], ["In", 0.7454, 0.0002, 0.3148], ["Ga", 0.5037, 0.7489, 0.3141], ["In", 0.7436, 0.4932, 0.3139], ["As", 0.1151, 0.125, 0.2744], ["As", 0.385, 0.375, 0.2744], ["As", 0.1151, 0.625, 0.2744], ["As", 0.385, 0.875, 0.2744], ["As", 0.6151, 0.125, 0.2744], ["As", 0.885, 0.375, 0.2744], ["As", 0.6151, 0.625, 0.2744], ["As", 0.885, 0.875, 0.2744], ["Ga", 0.0, 0.0, 0.2352], ["In", 0.25, 0.25, 0.2352], ["Ga", 0.0, 0.5, 0.2352], ["In", 0.25, 0.75, 0.2352], ["Ga", 0.5, 0.0, 0.2352], ["In", 0.75, 0.25, 0.2352], ["Ga", 0.5, 0.5, 0.2352], ["In", 0.75, 0.75, 0.2352], ["As", 0.1151, 0.375, 0.196], ["As", 0.385, 0.125, 0.196], ["As", 0.1151, 0.875, 0.196], ["As", 0.385, 0.625, 0.196], ["As", 0.6151, 0.375, 0.196], ["As", 0.885, 0.125, 0.196], ["As", 0.6151, 0.875, 0.196], ["As", 0.885, 0.625, 0.196], ["Ga", 0.0, 0.25, 0.1568], ["In", 0.25, 0.0, 0.1568], ["Ga", 0.0, 0.75, 0.1568], ["In", 0.25, 0.5, 0.1568], ["Ga", 0.5, 0.25, 0.1568], ["In", 0.75, 0.0, 0.1568], ["Ga", 0.5, 0.75, 0.1568], ["In", 0.75, 0.5, 0.1568], ["As", 0.1151, 0.125, 0.1176], ["As", 0.385, 0.375, 0.1176], ["As", 0.1151, 0.625, 0.1176], ["As", 0.385, 0.875, 0.1176], ["As", 0.6151, 0.125, 0.1176], ["As", 0.885, 0.375, 0.1176], ["As", 0.6151, 0.625, 0.1176], ["As", 0.885, 0.875, 0.1176], ["Ga", 0.0077, 0.9945, 0.0782], ["In", 0.2437, 0.2551, 0.0786], ["Ga", 0.9992, 0.5033, 0.0769], ["In", 0.2436, 0.7501, 0.0765], ["Ga", 0.5023, 0.0002, 0.0807], ["In", 0.7502, 0.2521, 0.0767], ["Ga", 0.4964, 0.5027, 0.0784], ["In", 0.7512, 0.7508, 0.079], ["As", 0.1097, 0.3758, 0.0371], ["As", 0.3834, 0.1192, 0.0441], ["As", 0.0963, 0.8589, 0.0365], ["As", 0.3759, 0.6161, 0.036], ["As", 0.6181, 0.3907, 0.0392], ["As", 0.8887, 0.1182, 0.04], ["As", 0.6163, 0.8797, 0.0409], ["As", 0.8738, 0.6244, 0.0375], ["Ga", 0.0125, 0.224, 0.9976], ["In", 0.2598, 0.9721, 0.0097], ["Ga", 0.9332, 0.7123, 0.9799], ["In", 0.2792, 0.4472, 0.9962], ["Ga", 0.5009, 0.2502, 0.0102], ["In", 0.7784, 0.9663, 0.0018], ["Ga", 0.4982, 0.7551, 0.0039], ["In", 0.699, 0.5555, 0.995], ["O", 0.4411, 0.9882, 0.7334], ["O", 0.9142, 0.9037, 0.5535], ["Nb", 0.4087, 0.6826, 0.5912], ["O", 0.9812, 0.193, 0.8263], ["Nb", 0.5184, 0.8971, 0.5211], ["O", 0.565, 0.9504, 0.9368], ["O", 0.2575, 0.1977, 0.4512], ["O", 0.1658, 0.2156, 0.9797], ["O", 0.9618, 0.0762, 0.7574], ["O", 0.1998, 0.7514, 0.4487], ["O", 0.2001, 0.0231, 0.7709], ["O", 0.5579, 0.5072, 0.4355], ["Nb", 0.853, 0.5032, 0.4533], ["O", 0.3288, 0.9645, 0.5894], ["O", 0.7156, 0.1858, 0.5258], ["O", 0.3347, 0.1494, 0.6985], ["O", 0.4656, 0.0453, 0.6461], ["O", 0.1993, 0.8058, 0.8636], ["Nb", 0.0514, 0.6584, 0.4474], ["O", 0.7763, 0.5524, 0.6295], ["Nb", 0.4866, 0.9411, 0.606], ["O", 0.269, 0.0347, 0.9559], ["O", 0.3762, 0.881, 0.4163], ["O", 0.4238, 0.6757, 0.8618], ["O", 0.3876, 0.3054, 0.98], ["O", 0.213, 0.2074, 0.9049], ["Nb", 0.8104, 0.5727, 0.579], ["Nb", 0.492, 0.0787, 0.6949], ["O", 0.1436, 0.9791, 0.5397], ["O", 0.9102, 0.3133, 0.972], ["Nb", 0.2243, 0.3353, 0.5897], ["Nb", 0.0332, 0.4088, 0.5167], ["O", 0.3721, 0.8651, 0.8083], ["O", 0.631, 0.5214, 0.8764], ["O", 0.948, 0.277, 0.5356], ["O", 0.4115, 0.1091, 0.8001], ["O", 0.5713, 0.0352, 0.4948], ["Ga", 0.3451, 0.8044, 0.4592], ["O", 0.8176, 0.3819, 0.8983], ["Nb", 0.5115, 0.4779, 0.5538], ["O", 0.2835, 0.8128, 0.9307], ["O", 0.6491, 0.7233, 0.4288], ["O", 0.435, 0.6799, 0.4624], ["Nb", 0.467, 0.5083, 0.8617], ["Nb", 0.2835, 0.2065, 0.948], ["O", 0.7396, 0.5786, 0.4793], ["O", 0.7765, 0.0434, 0.9453], ["Nb", 0.591, 0.6485, 0.4658], ["O", 0.9788, 0.6551, 0.6061], ["O", 0.1311, 0.2564, 0.7679], ["Nb", 0.618, 0.1078, 0.9394], ["Ga", 0.4754, 0.4018, 0.4632], ["O", 0.6393, 0.9144, 0.6267], ["O", 0.4074, 0.8752, 0.9838], ["O", 0.3047, 0.4724, 0.8715], ["O", 0.1244, 0.4495, 0.6004], ["Nb", 0.6931, 0.3224, 0.6901], ["Nb", 0.356, 0.9967, 0.7777], ["O", 0.0304, 0.8813, 0.913], ["O", 0.1043, 0.345, 0.4782], ["O", 0.419, 0.6154, 0.5453], ["Nb", 0.1813, 0.0125, 0.5871], ["O", 0.5702, 0.2174, 0.702], ["O", 0.3582, 0.4014, 0.5769], ["O", 0.076, 0.7115, 0.9597], ["O", 0.8807, 0.8595, 0.9692], ["O", 0.4341, 0.8029, 0.627], ["O", 0.5995, 0.4679, 0.6784], ["Nb", 0.3492, 0.813, 0.8554], ["O", 0.0708, 0.9052, 0.6063], ["O", 0.1754, 0.1213, 0.8366], ["Nb", 0.7168, 0.57, 0.6743], ["O", 0.8009, 0.4711, 0.6998], ["O", 0.3372, 0.3941, 0.4878], ["Nb", 0.6483, 0.3922, 0.9053], ["Nb", 0.1425, 0.7633, 0.9177], ["Nb", 0.9252, 0.9619, 0.455], ["Ga", 0.6626, 0.0608, 0.4549], ["O", 0.602, 0.7841, 0.5007], ["O", 0.5308, 0.0228, 0.5613], ["O", 0.5402, 0.3127, 0.5526], ["Ga", 0.0402, 0.8745, 0.5252], ["O", 0.8792, 0.3786, 0.485], ["O", 0.7678, 0.9478, 0.4589], ["O", 0.3796, 0.8842, 0.5001], ["O", 0.1801, 0.1687, 0.5862], ["O", 0.1502, 0.6154, 0.8973], ["O", 0.8527, 0.858, 0.633], ["O", 0.0279, 0.4622, 0.9278], ["Nb", 0.2053, 0.1684, 0.6714], ["O", 0.2373, 0.2879, 0.6409], ["O", 0.4906, 0.3788, 0.8964], ["O", 0.6104, 0.167, 0.9842], ["O", 0.2, 0.0467, 0.6442], ["O", 0.852, 0.5861, 0.9586], ["O", 0.6836, 0.4341, 0.9512], ["O", 0.7275, 0.2867, 0.6478], ["Nb", 0.108, 0.6053, 0.5754], ["Nb", 0.2534, 0.2695, 0.4944], ["O", 0.1659, 0.317, 0.5398], ["Nb", 0.7309, 0.8893, 0.6663], ["O", 0.0034, 0.4959, 0.4274], ["O", 0.4414, 0.1194, 0.9358], ["O", 0.8121, 0.234, 0.7156], ["Nb", 0.0748, 0.1948, 0.8668], ["O", 0.3678, 0.1798, 0.5218], ["O", 0.4051, 0.9266, 0.8858], ["Nb", 0.8443, 0.2145, 0.5019], ["O", 0.592, 0.675, 0.9762], ["O", 0.7098, 0.7367, 0.6829], ["O", 0.2474, 0.6576, 0.5955], ["O", 0.5826, 0.0753, 0.4149], ["O", 0.0497, 0.166, 0.6907], ["Nb", 0.1768, 0.4565, 0.8991], ["O", 0.496, 0.814, 0.566], ["O", 0.6483, 0.2171, 0.9061], ["O", 0.2461, 0.4067, 0.9413], ["O", 0.848, 0.9922, 0.69], ["O", 0.7602, 0.1914, 0.4531], ["O", 0.538, 0.2638, 0.4802], ["O", 0.0074, 0.8413, 0.4785], ["O", 0.8993, 0.6817, 0.4361], ["O", 0.0913, 0.3551, 0.8689], ["O", 0.6714, 0.5133, 0.5627], ["O", 0.8972, 0.8944, 0.4057], ["O", 0.1133, 0.6404, 0.3989], ["O", 0.933, 0.5084, 0.5546], ["O", 0.7858, 0.4229, 0.4185], ["Nb", 0.8849, 0.4332, 0.9406], ["O", 0.8003, 0.7209, 0.571], ["O", 0.9792, 0.106, 0.8979], ["O", 0.4816, 0.4633, 0.8189], ["Nb", 0.9383, 0.9975, 0.9348], ["Nb", 0.9157, 0.1155, 0.7127], ["O", 0.5356, 0.4901, 0.5048], ["Nb", 0.0893, 0.1364, 0.7895], ["O", 0.4979, 0.5665, 0.6054], ["Nb", 0.9415, 0.8167, 0.5936], ["O", 0.9249, 0.0788, 0.4924], ["O", 0.069, 0.7435, 0.5513], ["O", 0.6247, 0.9819, 0.6924], ["O", 0.0077, 0.067, 0.97], ["Nb", 0.4027, 0.9488, 0.9371], ["O", 0.0227, 0.0512, 0.4271], ["O", 0.1436, 0.5258, 0.5348], ["Nb", 0.5298, 0.1869, 0.5225], ["O", 0.4004, 0.3763, 0.4169], ["O", 0.0086, 0.5655, 0.4863]]}, "definitions": "The barrier for holes is the channel's valence edge less the insulator's, and that for electrons is the insulator's conduction edge less the channel's. By our own rule, the glass's valence edge passes over one filled level for every 20 anions, which in oxides usually puts it 0.2 to 0.7 eV under the highest, and with nitrogen can put it further. Its conduction edge passes over up to as many empty levels that are spread over fewer than ten atoms.", "run_times": ["r²SCAN and HSE06 on the channel's crystal in our DFT code (8 atoms): 279 s on 16 vCPUs (AMD EPYC).", "melt, quench and vibrations of the glass with PET-MAD, 6 runs (102 atoms): 2,081 to 2,597 s each on 4 vCPUs (AMD EPYC).", "r²SCAN relaxation of the glass in our DFT code, 6 runs (102 atoms): 242 to 1,016 s each on 16 vCPUs (AMD EPYC, Intel Xeon).", "levels of the glass in our DFT code, once with HSE06 and twice with dielectric-dependent PBE0, 6 runs (102 atoms): 358 to 429 s each on 16 vCPUs (AMD EPYC).", "melt and quench of the insulator on the channel with PET-MAD, 10 runs (236 atoms): 868 to 1,286 s each on 16 vCPUs (AMD EPYC).", "r²SCAN relaxation of the stack in our DFT code, 10 runs (236 atoms): 397 to 866 s each on 16 vCPUs (AMD EPYC, Intel Xeon)."]}